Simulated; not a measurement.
{"material": "amorphous SiO₂/largely crystalline HfO₂ with an oxide layer of 75% Tl and 25% Lu", "family": "dipole layers between amorphous silica and largely crystalline hafnia", "design": {"dopant": "Tl", "codopant": "Lu", "share": 25}, "added_cations_1e14_per_cm2": {"Lu": 1.81, "Tl": 5.44}, "method": "Learned potentials made this structure. NEP89 quenched the two films, and PET-MAD relaxed them, and then, with every mass set to 25 u, melted the middle of the stack at 5000 K, held it at 3200 K for 4.5 ps, cooled it to 1400 K in 9 ps and then to 100 K, and relaxed it. r²SCAN at 500 eV (PAW, Γ point, dipole correction) then relaxed it for up to 12 steps, towards 0.12 eV/Å. Atoms tagged 0 stayed where the potentials put them, and those tagged 2 moved as one body. The undoped stacks' and crystalline oxides' values were calculated beforehand in the DFT code, with the same PAW files. A threshold shift is the vacuum step of a blank, which is the same stack with a layer of HfO₂, less this stack's.", "check_against_measurements": "This method missed its check: for six elements, differences between mean shifts were 0.32 V off, where 0.25 was allowed and predicting no change gives 0.44. That supports a large change's direction, and not its size. The other quantities are unchecked. No measured shift was compared for Lu. No measured shift was compared for Tl.", "limits": "There is no silicon channel, gate metal or fixed charge, and the layer was put at the interface by hand. The potentials have no explicit long-range electrostatics. PET-MAD's energies favour large dipoles more than r²SCAN's do, so it probably exaggerates differences between layers. The slab's free faces can set its gap. The melt's height is fixed by an assumed volume for each oxide, which the added thickness mostly repeats.", "note": "This is one small glass. Its step scatters from glass to glass by 0.6 to 1.2 V, depending on the layer, so only the mean of many is a prediction. A state's shares are as the DFT code divides it among the atoms, and another division would give other shares.", "zero_of_the_shifts": "The blank only adds HfO₂ to HfO₂, which should shift nothing, yet its vacuum step lies 0.26 ± 0.05 V from that of the stack with no layer, for an unknown cause. So the zero of these shifts is unsure by about that much, and those from the blank were mostly more negative than the measured ones.", "threshold_shift_of_all_cells_V": {"mean": -0.872, "standard_error": 0.071, "cells": 125, "mean_from_the_stack_with_no_layer": -0.607}, "r2SCAN": {"vacuum_step_hafnia_less_silica_eV": -1.289, "slab_gap_eV": 3.202, "highest_filled_state_shares": {"O": 0.63, "Si": 0.03, "Hf": 0.01, "Tl": 0.33, "Lu": 0.01}, "lowest_empty_state_shares": {"O": 0.46, "Si": 0.0, "Hf": 0.53, "Tl": 0.0, "Lu": 0.0}, "threshold_shift_V": -0.329, "largest_force_left_eV_per_angstrom": 0.118, "dopants": {"Lu": {"effective_coordination_number": 4.84, "oxygen_bond_angstrom": 2.162, "share_of_its_oxygens_on_Si": 0.09, "share_of_its_oxygens_on_Hf": 0.91}, "Tl": {"effective_coordination_number": 4.0, "oxygen_bond_angstrom": 2.693, "share_of_its_oxygens_on_Si": 0.75, "share_of_its_oxygens_on_Hf": 0.46}}, "Si_O_Si_bridges": 43, "oxygens_on_one_Si": 10, "O_O_bonds": 0}, "structure_from_the_learned_potentials": {"cell_angstrom": [10.5, 10.5, 29.0], "elements": "O O O O O O Si Si O Si Si O Si Si O O O Si O O O O O Si O Si O O O O O O Si O O Si Si Si O Si O O O O Si O O O Si O O Si Si Si O Si O O O Si O Si O O O Si O O O Si O O O Hf O Hf O O Hf O O O O O Hf Hf O O O O O O Hf O Hf O O O O Hf O O O O O O Hf Hf Hf Hf O O Hf O O O Hf Hf O O O Hf O O O Hf Hf Hf O Hf O O O Hf Hf O O Hf O O O O O Hf O O Tl Tl O Tl Tl O O Tl Lu Lu Tl O", "tags": "01001011010111000000111110000110010111011001010100001110001000111111111121122112221212221211211211112221111212112222212221212222212112111211211111111111111111", "positions_angstrom": [[6.141, 8.973, 7.303], [1.746, 0.6, 12.428], [9.391, 1.949, 9.063], [10.166, 5.298, 6.257], [1.051, 7.709, 9.808], [6.963, 2.756, 8.415], [8.349, 3.19, 9.153], [1.904, 9.46, 12.646], [1.742, 6.793, 5.485], [4.211, 8.651, 10.502], [8.683, 5.002, 6.863], [8.701, 0.384, 11.142], [8.721, 3.732, 11.995], [4.334, 6.7, 14.613], [5.403, 3.307, 6.458], [3.148, 7.397, 7.662], [1.824, 9.548, 7.986], [3.17, 6.574, 6.257], [3.683, 3.306, 8.435], [4.172, 9.455, 9.052], [5.532, 9.053, 11.403], [8.505, 2.719, 13.181], [9.321, 7.015, 10.888], [3.417, 3.528, 10.013], [4.347, 7.067, 10.18], [0.199, 6.823, 6.007], [8.494, 9.266, 6.579], [4.538, 7.1, 5.528], [6.724, 8.22, 5.008], [3.311, 2.142, 10.846], [1.871, 3.376, 12.638], [7.877, 6.436, 6.642], [0.592, 8.653, 8.573], [2.019, 4.323, 10.187], [10.077, 9.801, 9.056], [9.034, 0.404, 9.601], [0.381, 7.327, 11.23], [5.989, 8.315, 12.796], [7.638, 0.006, 8.817], [7.939, 6.508, 11.541], [4.181, 7.964, 15.637], [3.407, 5.007, 6.508], [8.854, 4.558, 8.436], [1.068, 6.011, 11.915], [5.357, 8.448, 5.946], [8.235, 5.22, 12.475], [4.016, 9.436, 6.288], [3.103, 9.214, 17.586], [8.147, 7.855, 5.797], [7.968, 3.675, 6.177], [6.979, 1.038, 6.47], [7.304, 10.127, 7.29], [2.714, 1.951, 12.388], [5.299, 5.785, 9.911], [6.144, 9.314, 14.048], [4.506, 4.257, 7.424], [0.11, 7.644, 7.409], [5.345, 5.358, 8.338], [7.434, 7.681, 12.515], [3.329, 9.028, 7.736], [9.567, 7.525, 5.029], [6.842, 2.643, 6.805], [7.825, 3.413, 10.668], [8.243, 0.41, 18.143], [3.006, 8.998, 11.519], [7.035, 9.414, 15.435], [4.628, 4.469, 10.63], [0.443, 6.623, 15.866], [6.785, 6.14, 10.451], [1.183, 4.422, 11.57], [4.899, 7.169, 13.153], [3.891, 1.812, 13.434], [10.391, 3.714, 23.991], [1.96, 7.864, 15.923], [6.598, 2.366, 19.872], [10.389, 10.405, 22.465], [5.139, 9.287, 22.178], [8.451, 8.69, 15.288], [5.229, 4.218, 19.59], [5.138, 6.565, 21.979], [5.14, 4.035, 22.169], [6.887, 3.716, 23.988], [2.717, 6.682, 17.616], [8.639, 9.29, 22.172], [4.932, 0.985, 19.882], [6.889, 5.154, 22.459], [10.392, 6.521, 23.93], [10.387, 1.272, 23.942], [7.033, 0.509, 15.697], [1.638, 9.285, 22.174], [10.178, 5.834, 20.186], [0.958, 8.046, 19.651], [1.638, 7.813, 23.562], [3.589, 5.186, 20.349], [4.514, 7.671, 17.671], [8.64, 4.04, 22.176], [2.13, 9.123, 14.206], [6.404, 8.601, 16.778], [7.241, 3.33, 15.779], [6.558, 4.953, 16.739], [5.147, 1.314, 21.981], [8.639, 6.567, 21.976], [3.386, 8.961, 23.992], [5.606, 3.424, 17.696], [3.244, 10.439, 20.279], [5.486, 5.73, 15.262], [6.971, 1.85, 17.218], [1.639, 2.566, 23.567], [8.824, 4.572, 19.296], [5.138, 7.814, 23.565], [1.402, 4.144, 18.75], [1.308, 1.214, 18.529], [10.391, 5.152, 22.459], [3.39, 6.518, 23.934], [1.644, 6.562, 21.976], [10.387, 8.962, 23.989], [3.389, 10.399, 22.464], [6.915, 9.381, 18.644], [6.888, 6.522, 23.933], [6.889, 8.963, 23.991], [8.64, 1.32, 21.981], [1.619, 9.77, 18.739], [1.641, 4.033, 22.172], [0.583, 8.978, 17.101], [3.39, 3.712, 23.989], [3.39, 5.151, 22.459], [8.638, 7.817, 23.561], [5.141, 2.568, 23.563], [3.392, 1.27, 23.934], [8.564, 1.446, 19.849], [1.635, 1.313, 21.984], [7.088, 4.956, 20.234], [8.351, 5.592, 17.54], [6.889, 10.405, 22.466], [1.582, 2.579, 19.846], [10.075, 10.162, 20.325], [5.289, 8.506, 19.263], [8.64, 2.567, 23.568], [6.956, 10.431, 20.4], [10.02, 2.89, 20.21], [6.894, 1.272, 23.941], [3.794, 2.63, 19.747], [5.588, 0.52, 18.051], [9.657, 8.019, 20.42], [5.378, 5.848, 18.19], [8.481, 2.906, 18.21], [6.267, 1.135, 11.162], [3.8, 0.553, 15.525], [8.505, 8.066, 18.89], [2.216, 4.286, 16.105], [5.742, 3.543, 13.443], [10.2, 3.853, 11.361], [2.83, 6.176, 14.623], [9.614, 3.33, 15.268], [1.866, 6.046, 19.493], [9.417, 7.635, 16.777], [9.424, 0.304, 13.414], [0.553, 8.629, 12.196]]}, "structure_after_r2SCAN": {"cell_angstrom": [10.5, 10.5, 29.0], "elements": "O O O O O O Si Si O Si Si O Si Si O O O Si O O O O O Si O Si O O O O O O Si O O Si Si Si O Si O O O O Si O O O Si O O Si Si Si O Si O O O Si O Si O O O Si O O O Si O O O Hf O Hf O O Hf O O O O O Hf Hf O O O O O O Hf O Hf O O O O Hf O O O O O O Hf Hf Hf Hf O O Hf O O O Hf Hf O O O Hf O O O Hf Hf Hf O Hf O O O Hf Hf O O Hf O O O O O Hf O O Tl Tl O Tl Tl O O Tl Lu Lu Tl O", "tags": "01001011010111000000111110000110010111011001010100001110001000111111111121122112221212221211211211112221111212112222212221212222212112111211211111111111111111", "positions_angstrom": [[6.141, 8.973, 7.303], [1.737, 0.69, 12.347], [9.391, 1.949, 9.063], [10.166, 5.298, 6.257], [1.054, 7.714, 9.809], [6.963, 2.756, 8.415], [8.35, 3.189, 9.152], [1.907, 9.564, 12.604], [1.742, 6.793, 5.485], [4.225, 8.686, 10.505], [8.683, 5.002, 6.863], [8.707, 0.407, 11.151], [8.728, 3.811, 11.969], [4.27, 6.977, 14.638], [5.403, 3.307, 6.458], [3.148, 7.397, 7.662], [1.824, 9.548, 7.986], [3.17, 6.574, 6.257], [3.683, 3.306, 8.435], [4.172, 9.455, 9.052], [5.56, 9.134, 11.356], [8.522, 2.841, 13.192], [9.292, 7.142, 10.908], [3.415, 3.584, 10.001], [4.354, 7.098, 10.198], [0.199, 6.823, 6.007], [8.494, 9.266, 6.579], [4.538, 7.1, 5.528], [6.724, 8.22, 5.008], [3.294, 2.198, 10.812], [1.859, 3.448, 12.603], [7.877, 6.436, 6.642], [0.592, 8.653, 8.573], [2.033, 4.41, 10.168], [10.077, 9.801, 9.056], [9.031, 0.404, 9.608], [0.366, 7.396, 11.237], [5.98, 8.469, 12.795], [7.638, 0.006, 8.817], [7.918, 6.601, 11.55], [4.143, 8.262, 15.642], [3.407, 5.007, 6.508], [8.854, 4.558, 8.436], [1.027, 6.068, 11.926], [5.357, 8.448, 5.946], [8.252, 5.302, 12.455], [4.016, 9.436, 6.288], [3.08, 9.58, 17.612], [8.147, 7.855, 5.797], [7.968, 3.675, 6.177], [6.979, 1.038, 6.47], [7.304, 10.127, 7.29], [2.709, 2.029, 12.348], [5.304, 5.819, 9.907], [6.148, 9.551, 13.98], [4.506, 4.257, 7.424], [0.11, 7.644, 7.409], [5.345, 5.358, 8.338], [7.381, 7.726, 12.568], [3.329, 9.028, 7.736], [9.567, 7.525, 5.029], [6.842, 2.643, 6.805], [7.823, 3.451, 10.66], [8.194, 0.839, 18.093], [3.024, 9.071, 11.512], [6.977, 9.774, 15.393], [4.634, 4.507, 10.63], [0.36, 6.961, 15.884], [6.786, 6.201, 10.447], [1.174, 4.494, 11.537], [4.809, 7.422, 13.168], [3.896, 1.895, 13.377], [10.35, 4.192, 23.964], [1.899, 8.159, 15.935], [6.547, 2.802, 19.876], [10.348, 10.882, 22.438], [5.098, 9.764, 22.151], [8.426, 9.109, 15.278], [5.19, 4.668, 19.572], [5.098, 7.042, 21.952], [5.099, 4.512, 22.142], [6.846, 4.193, 23.961], [2.682, 7.041, 17.625], [8.598, 9.767, 22.146], [4.892, 1.452, 19.854], [6.848, 5.631, 22.432], [10.351, 6.998, 23.904], [10.346, 1.749, 23.915], [6.896, 0.872, 15.63], [1.597, 9.762, 22.147], [10.12, 6.281, 20.177], [0.911, 8.49, 19.646], [1.597, 8.29, 23.536], [3.551, 5.65, 20.322], [4.482, 8.056, 17.675], [8.599, 4.517, 22.15], [2.113, 9.317, 14.18], [6.36, 8.991, 16.754], [7.252, 3.721, 15.746], [6.547, 5.321, 16.724], [5.106, 1.791, 21.954], [8.598, 7.045, 21.949], [3.345, 9.438, 23.966], [5.597, 3.812, 17.677], [3.198, 10.901, 20.247], [5.452, 6.02, 15.241], [6.942, 2.239, 17.162], [1.598, 3.043, 23.54], [8.796, 4.997, 19.285], [5.098, 8.291, 23.538], [1.341, 4.566, 18.74], [1.272, 1.637, 18.491], [10.35, 5.629, 22.432], [3.349, 6.996, 23.908], [1.603, 7.04, 21.95], [10.346, 9.44, 23.963], [3.348, 10.876, 22.438], [6.862, 9.805, 18.62], [6.847, 6.999, 23.907], [6.848, 9.44, 23.964], [8.599, 1.797, 21.955], [1.58, 10.188, 18.714], [1.6, 4.51, 22.146], [0.555, 9.345, 17.087], [3.349, 4.19, 23.963], [3.349, 5.628, 22.433], [8.597, 8.295, 23.534], [5.1, 3.045, 23.537], [3.351, 1.748, 23.907], [8.518, 1.882, 19.816], [1.594, 1.79, 21.957], [7.052, 5.407, 20.203], [8.318, 6.017, 17.537], [6.848, 10.883, 22.439], [1.542, 2.987, 19.82], [10.035, 10.624, 20.295], [5.281, 8.892, 19.255], [8.599, 3.044, 23.541], [6.925, 10.861, 20.369], [9.977, 3.313, 20.187], [6.853, 1.75, 23.915], [3.741, 3.084, 19.704], [5.55, 0.938, 18.035], [9.61, 8.479, 20.414], [5.345, 6.23, 18.153], [8.413, 3.336, 18.203], [6.273, 1.209, 11.238], [3.717, 0.856, 15.575], [8.482, 8.525, 18.881], [2.282, 4.563, 16.236], [5.746, 3.71, 13.485], [10.196, 3.918, 11.302], [2.774, 6.436, 14.687], [9.643, 3.839, 15.182], [1.794, 6.47, 19.493], [9.355, 8.019, 16.784], [9.543, 0.509, 13.426], [0.569, 8.704, 12.18]]}, "run_times": ["melt and quench of 2 cells with the learned potential PET-MAD, 64 runs (158 atoms): 1,978 to 5,809 s each on 4 vCPUs (AMD EPYC, Intel Xeon).", "r²SCAN relaxation, 126 runs (158 atoms): 113 to 1,008 s each on 16 vCPUs (AMD EPYC, Intel Xeon).", "HSE06 single point, 3 runs (158 atoms): 393 to 486 s each on 16 vCPUs (AMD EPYC)."]}